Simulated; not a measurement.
{"formula": "YBiMg2O6", "space_group": "R3", "property": "refractive index and optical absorption", "method": {"name": "r²SCAN by independent particles, moved to HSE06's gap, without excitons, local fields, phonons or spin–orbit coupling", "program": "dft", "known_error": "In our tests on 54 crystals with direct gaps over 1.2 eV, it missed the refractive index measured below the gap by 3% on average, while Abbe numbers were about a quarter too high, and absorption near the edge was often only half the measured."}, "notes": ["The onsets share the error of HSE06's gap. In our tests on 150 semiconductors to which it gave 1 to 4 eV, HSE06 missed the measured gap by 0.3 eV on average, and was up to about 1 eV too narrow in ionic ones.", "The remaining notes are on the crystal's structure and ground state.", "The gap in r²SCAN is typically 20 to 30% too narrow, by our tests."], "values": {"refractive_index_at_long_wavelengths": 2.0, "electronic_permittivity": 4.02, "refractive_index_at_589_nm": 2.08, "refractive_index_at_589_nm_by_polarisation": {"across c": 2.1, "along c": 2.03}, "birefringence_at_long_wavelengths": 0.066, "birefringence_at_589_nm": 0.074, "abbe_number": 17, "onset_of_direct_absorption_at_1_per_μm_eV": 3.51, "onset_above_band_gap_eV": 0.11, "onset_of_direct_absorption_at_10_per_μm_eV": 3.83, "direct_absorption_at_589_nm_per_μm": 0, "efficiency_of_an_ideal_solar_cell_0.5_μm_thick_by_direct_absorption_percent": 1.1}, "structure": {"cell": {"a": 5.406, "c": 14.452}, "sites": [["Y", "3a", 0, 0, 0], ["Bi", "3a", 0, 0, 0.4885], ["Mg", "3a", 0, 0, 0.2814], ["Mg", "3a", 0, 0, 0.7844], ["O", "9b", 0.0056, 0.3105, 0.884], ["O", "9b", 0.028, 0.635, 0.0545]], "relaxed_in": "r²SCAN", "starting_structure": "a calculated one from the Alexandria database"}, "ground_state": {"method": "r²SCAN", "program": "dft", "energy_above_hull_meV_per_atom": 25, "magnetic_order": "none"}, "notes_on_the_results": {"notes": ["Every transition is moved up by 0.97 eV, which makes the least direct gap 3.51 eV, as in HSE06. The band gap in HSE06 is 3.40 eV, and without phonons nothing is absorbed between the two.", "The transition across r²SCAN's least direct gap, at Γ, is allowed: its Kane energy 2|p|²/m is 3.02 eV, as a mean over polarisations (2.7 across c and 3.7 along c). That is summed over the 3 transitions within about 0.03 eV of the lowest.", "The polarisations' onsets lie close together: their spread, from where one reaches 1 per μm to where all do, is 0.01 eV.", "Up to 11 eV, the mean ε₂, smoothed, has 6 peaks, of which the lowest in energy and the most prominent are 3.5 at 4.5 eV, 3.8 at 7.9 eV, 4.7 at 9.3 eV and 4.3 at 10.1 eV."]}, "run_times": {"this_property": ["HSE06 single point with band energies (10 atoms, 98 k-points, bands at 3 k-points): 25 s on 16 vCPUs (AMD EPYC).", "r²SCAN single point with independent-particle optics, 2 runs (10 atoms, 5×5×5 k-mesh): 11 s (1 k-point for the optics, 21 empty bands) and 9.3 min (34 empty bands) on 4 vCPUs (AMD EPYC).", "Together these used 45 vCPU-minutes."]}}